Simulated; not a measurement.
{"formula": "KAsF6", "space_group": "R-3m", "property": "point defect", "of": {"defect": "interstitial F"}, "method": {"name": "r²SCAN supercell at one k-point, searched from several starting structures in PBEsol, corrected for its size, and set against HSE06's band edges", "program": "VASP 6.6.1, with our DFT code for the band edges and the permittivity, and pydefect 0.10.1 for the correction"}, "notes": ["Charges from +1 to −1 were calculated, in a supercell of 64 atoms whose images lie 9.8 Å apart. There, at one mean-value k-point, away from Γ, VASP relaxed eight defect structures with PBEsol, and then, with r²SCAN, the best at each charge that the defect held. A relaxation stops, often at its first step in the second functional, once it is predicted to gain under 4 meV more in the first or 8 meV in the second, and that gain is counted. One that runs out of steps may have up to 50 meV left. The size correction (after Kumagai and Oba) uses a static permittivity of 4.6 to 5.3 by axis.", "Each charge's spin was chosen at a k-point that splits degenerate levels, and in PBEsol unless another came close there, so a higher one may be the true one. Only its likeliest places were calculated, so a lower one may have been missed. Only the nearest neighbours are listed, so longer bonds may be left out.", "The remaining notes are on the crystal's structure and ground state.", "A measured crystal that otherwise matches it is reported with a distortion to a lower symmetry, which the calculated one lacks.", "The gap of a halide in r²SCAN is typically 25 to 35% too narrow, by our tests."], "caution": "Some of these results are doubtful; see the notes after them.", "structure": {"cell": {"a": 7.376, "c": 7.153}, "sites": [["K", "3a", 0, 0, 0], ["As", "3b", 0, 0, 0.5], ["F", "18h", 0.1104, 0.8896, 0.6424]], "relaxed_in": "r²SCAN", "starting_structure": "a calculated one from the Materials Project"}, "values": {"stable_charges": null, "transition_levels": null, "formation_energy_with_fermi_level_at_valence_band_top_eV": null, "formation_energy_with_fermi_level_in_mid_gap_eV": null}, "ground_state": {"method": "r²SCAN", "program": "our DFT code", "energy_above_hull_meV_per_atom": 0, "magnetic_order": "none"}, "notes_on_the_results": {"notes": ["The band edges are HSE06's, by our DFT code, 8.0 eV apart. Aligned by the mean electrostatic potential, HSE06's valence-band top lies 1.17 eV below r²SCAN's, and its conduction-band bottom 0.51 eV above r²SCAN's, whose gap is 6.28 eV with the supercell's settings. Unless it is said below, a deep level stays put while those edges move, so its depth changes by that edge's shift.", "The defect's levels aren't settled, since at a charge of +1 the whole cell rearranged. Started from the same rearrangement, the perfect supercell gains nothing that matters in PBEsol, so the rearrangement is the defect's own, and reaches too far for this cell.", "The study goes on without counting those runs of the defect, so none of the numbers below is settled. That leaves no calculated state at a charge of +1, though one there may be stable. It may lie far lower, so any formation energy below may be far too high, and any charge beyond those that were calculated is a guess. As the Fermi level rises through the gap, the defect's charge goes from 0 to −1. (0/−1) lies 4.82 eV above the valence-band top and 3.14 eV below the conduction-band bottom. A missing state could only deepen the acceptor level.", "At a charge of −1, it has 1 As at 1.87 Å, 3 F at 2.20 to 2.24 Å and 1 K at 2.68 Å. At a charge of 0, with one unpaired electron and 74% of the atoms' spin on one F, it has 2 F at 2.04 Å, and 2 F atoms have moved 0.6 to 0.7 Å away from it.", "Formation energy, not settled: 2.27 eV with the Fermi level in mid-gap (2.27 eV at the valence-band top and −0.87 eV at the conduction-band bottom), under the conditions of growth that favour the defect most, with a chemical potential, counted from the element at 0 K, of −1.09 eV for F, in equilibrium with F₂ gas at 1000 K and 1 bar. Under the conditions that favour it least, it costs 1.77 eV more. Where the energy is below zero, the defect would form until it had moved the Fermi level.", "At a charge of −1 the defect can capture a hole from the valence-band top, which frees 4.82 eV. Its luminescence isn't settled, since its levels aren't, so these numbers are only for information. The atoms then move, by 10.2 amu^½ Å in mass-weighted distance, and give 3.02 eV to phonons, so the emission peaks at 1.80 eV. Of that relaxation, 0.59 eV is the correction for the cell's size, mostly for the ions' polarisation beyond it. The motion and its forces are only those within the cell. By the forces that set off that motion, the phonons' mean energy is 15 meV, and so the Huang–Rhys factor is 198. That makes the band 0.51 eV wide at half its height in the cold, and 0.94 eV at 300 K. The two states' parabolas cross 0.27 eV up, which is the classical barrier to capture without light. Any error in HSE06's gap passes into these energies.", "At a charge of +1 at least one starting structure didn't settle, or rearranged the whole cell, and is left out.", "These further numbers aren't settled. A state at a charge of +1 isn't counted, since the whole cell rearranged. If it is counted, then by r²SCAN's own states, at +1, 0 and −1, (+1/0) lies 1.33 eV above the valence-band top.", "Another form of this crystal is 2 meV per atom lower, so this one may be unstable to a distortion that this supercell can't hold."], "on_the_method": {"known_error": "This sort of defect wasn't checked systematically, but donors' levels deeper than 0.1 eV were 0.4 eV from measured ones on average, and anion vacancies' 0.6 eV; formation energies were 0.5 eV off for Schottky and Frenkel pairs, nearly all in halides, and a like calculation of neutral oxygen vacancies was 0.8 eV off."}}, "run_times": {"this_property": ["Our DFT code, r²SCAN single point (8 atoms, 100 k-points): 7 s on 4 vCPUs (AMD EPYC).", "Our DFT code, HSE06 single point (8 atoms, 54 k-points): 8 s on 16 vCPUs (AMD EPYC).", "Our DFT code, r²SCAN single point with band energies (8 atoms, 160 k-points, bands at 4 k-points): 10 s on 4 vCPUs (AMD EPYC).", "Our DFT code, r²SCAN DFPT Γ-point phonons, permittivity and Born charges with their ground state (8 atoms, 100 k-points, further k-points of its own for the field's response): 16 s on 16 vCPUs (AMD EPYC).", "pydefect, finite-size charge corrections, 10 runs: 2 to 3 s each on 4 vCPUs (AMD EPYC), summing to 24 s.", "Its runs, timed or not, include those on the perfect crystal, and any on an element, but not those behind its hull of competing phases."]}}